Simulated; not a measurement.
{"formula": "YHfCu2Sn2", "space_group": "P-3m1", "property": "plasma frequency and Fermi velocity", "method": {"name": "r²SCAN", "program": "The DFT code and BoltzTraP2 26.3.1", "known_error": "In our tests on 28 metals, its plasma frequencies missed the measured ones by 13% in the median and were mostly too high, most of all in the magnets Fe and FeSn, at 1.7 and 2.6 times the measured."}, "notes": ["BoltzTraP2 interpolated the bands from 238 irreducible k-points. The sums over the Fermi surface are at 300 K, without spin–orbit coupling. The plasma frequency is Drude's, unscreened. All electrons are taken to have one mean free path λ, which isn't calculated. Correlations that make electrons heavier are left out."], "caution": "The crystal's structure or ground state is in some doubt; see the notes after the results.", "values": {"plasma_frequency_eV": 3.53, "rms_fermi_velocity_1e5_m_per_s": 5.48, "resistivity_times_mean_free_path_1e-16_ohm_m2": 22.1, "lowest_plasma_frequency_eV": 1.99, "highest_plasma_frequency_eV": 4.09, "resistivity_times_mean_free_path_along_best_axis_1e-16_ohm_m2": 16.7, "resistivity_times_mean_free_path_along_worst_axis_1e-16_ohm_m2": 62.1}, "structure": {"cell": {"a": 4.436, "c": 7.096}, "sites": [["Y", "1a", 0, 0, 0], ["Hf", "1b", 0, 0, 0.5], ["Cu", "2d", "1/3", "2/3", 0.3351], ["Sn", "2d", "1/3", "2/3", 0.7432]], "relaxed_in": "r²SCAN", "starting_structure": "a calculated one from the Open Quantum Materials Database"}, "ground_state": {"method": "r²SCAN", "program": "dft", "energy_above_hull_meV_per_atom": 5, "magnetic_order": "none"}, "notes_on_the_results": {"notes": ["The plasma frequency is 4.09 eV in the ab plane and 1.99 along c, with a root mean square of 3.53. On their own k-mesh, these sums have 0.32 states per eV and atom at the Fermi level.", "The resistivity times λ is 16.7 × 10⁻¹⁶ Ω m² in the ab plane and 62.1 along c, with a harmonic mean of 22.1.", "The remaining notes are on the crystal's structure and ground state.", "The crystal's relaxation moved far from the starting structure.", "The crystal's relaxation began in space group P3m1 with 6 atoms in the primitive cell, and ended within 0.03 Å of the higher symmetry of space group P-3m1."]}, "run_times": {"this_property": ["r²SCAN single point with band energies, 2 runs (6 atoms, 450 k-points): 14 s (bands at 82 k-points) and 22 s (bands at 238 k-points) on 4 vCPUs (AMD EPYC).", "r²SCAN single point with band energies (6 atoms, 450 k-points, bands at 320 k-points): 10 s on 16 vCPUs (AMD EPYC).", "BoltzTraP2, band interpolation and Boltzmann transport, 2 runs (6 atoms, 4 bands): 4 s (82 irreducible k-points) and 5 s (238 irreducible k-points) on 4 vCPUs (AMD EPYC).", "Together these used 5.7 vCPU-minutes."]}}